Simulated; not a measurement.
{"formula": "Li3NiAl2O6", "space_group": "P-1", "property": "refractive index and optical absorption", "method": {"name": "r²SCAN+U by independent particles, moved to HSE06's gap, without excitons, local fields, phonons or spin–orbit coupling", "program": "dft", "known_error": "We have no test on magnets, and in our tests on 54 other crystals with direct gaps over 1.2 eV, it missed the refractive index measured below the gap by 3% on average."}, "notes": ["The onsets share the error of HSE06's gap. In our tests on 44 magnetic insulators of 3d metals, HSE06 missed the measured gap, mostly an edge of absorption, by 0.7 eV on average, and was usually too wide.", "The remaining notes are on the crystal's structure and ground state.", "In our tests on oxides, the gap in r²SCAN with a U missed measured ones by 0.5 eV on average, and was about as often too wide as too narrow.", "r²SCAN+U can choose the wrong magnetic order, or give one to a crystal that really has none."], "caution": "Some of these results are doubtful; see the notes after them.", "structure": {"cell": {"a": 2.832, "b": 4.977, "c": 7.376, "alpha": 72.03, "beta": 80.35, "gamma": 89.36}, "sites": [["Li", "1a", 0, 0, 0], ["Li", "2i", 0.33, 0.0005, 0.3353], ["Ni", "1e", 0.5, 0.5, 0], ["Al", "2i", 0.1755, 0.5043, 0.6658], ["O", "2i", 0.1179, 0.7282, 0.8314], ["O", "2i", 0.2533, 0.2845, 0.4936], ["O", "2i", 0.395, 0.7122, 0.1782]], "relaxed_in": "r²SCAN+U (U = 2.4 eV on Ni)", "starting_structure": "a guess, made by putting other elements into another crystal's structure, and relaxing or resizing it with learned potentials"}, "values": {"refractive_index_at_long_wavelengths": 1.92, "electronic_permittivity": 3.68, "refractive_index_at_589_nm": 2.0, "refractive_index_at_589_nm_by_polarisation": {"at 45° from b": 1.83, "another way at 45° from b": 2.02, "at 29° from c": 2.15}, "birefringence_at_long_wavelengths": 0.259, "birefringence_at_589_nm": 0.32, "abbe_number": null, "onset_of_direct_absorption_at_1_per_μm_eV": 2.71, "onset_above_band_gap_eV": 0.19, "onset_of_direct_absorption_at_10_per_μm_eV": 3.79, "direct_absorption_at_589_nm_per_μm": 0, "efficiency_of_an_ideal_solar_cell_0.5_μm_thick_by_direct_absorption_percent": 6.5}, "ground_state": {"method": "r²SCAN+U", "program": "dft", "energy_above_hull_meV_per_atom": 2, "magnetic_order": "antiferromagnetic"}, "notes_on_the_results": {"notes": ["Every transition is moved up by 1.55 eV, which makes the least direct gap 2.71 eV, as in HSE06. The band gap in HSE06 is 2.52 eV, and without phonons nothing is absorbed between the two.", "The transition across r²SCAN+U's least direct gap is weak: its Kane energy 2|p|²/m is 0.03 eV, as a mean over polarisations. No transition at that point up to 3.0 eV higher has a mean Kane energy of 1 eV.", "The polarisations' onsets lie close together: their spread, from where one reaches 1 per μm to where all do, is 0.06 eV.", "Up to 10 eV, the mean ε₂, smoothed by 0.1 eV, has peaks of 0.80 at 2.9 eV, 2.8 at 4.0 eV and 3.8 at 5.8 eV.", "The mean index rises by 0.1077 from 656 to 486 nm, for an Abbe number of 9.3, which doesn't count, since the crystal absorbs at or near those wavelengths.", "Sunlight (AM1.5G) offers 5.9 mA/cm² above the band gap of 2.52 eV, of which a film 500 nm thick on a mirror, with no reflection at its front, absorbs 3.2 by direct transitions. With only the radiative loss of a perfect absorber with that gap, a film's efficiency would be 6.5%. That is as uncertain as the absorption near the edge.", "The shift exceeds the gap that it corrects, so the strength of the absorption near the edge is uncertain. Where that absorption is strong, the index is uncertain too, even at long wavelengths. In a magnet one shift for all transitions is crude, and those within an ion's own shell, which colour many such crystals, are missing."]}, "run_times": {"this_property": ["HSE06 single point with band energies (24 atoms, 48 k-points, bands at 6 k-points, spin-polarised): 48 s on 16 vCPUs (Intel Xeon).", "r²SCAN+U single point with independent-particle optics (24 atoms, 240 k-points, 132 bands, k·p interpolation between the k-points, spin-polarised): 2.1 min on 16 vCPUs (Intel Xeon).", "r²SCAN+U single point with independent-particle optics (24 atoms, 240 k-points, 1 k-point for the optics, 39 empty bands, spin-polarised): 65 s on 16 vCPUs (Intel Xeon).", "Together these used 64 vCPU-minutes."]}}